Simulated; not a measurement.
{"formula": "TeO3", "space_group": "P6_322", "property": "band gap", "method": {"name": "HSE06, without phonons or spin–orbit coupling, but for the values that name the coupling", "program": "dft", "known_error": "In our tests on 150 semiconductors to which it gave 1 to 4 eV, HSE06 missed the measured gap by 0.3 eV on average, and was up to about 1 eV too narrow in ionic ones."}, "notes": ["The change that spin–orbit coupling makes to the gap is from HSE06 made self-consistent with it."], "values": {"band_gap_eV": 1.88, "gap_type": "indirect", "valence_top_at": "A", "conduction_bottom_at": "Γ", "least_direct_gap_eV": 2.1, "least_direct_gap_at": "Γ", "band_gap_with_spin_orbit_eV": 1.87, "least_direct_gap_with_spin_orbit_eV": 2.1}, "measured": ["Measured on TeO3 (VF3-type rhombohedral (phase I, beta-TeO3), R-3c): band gap 3.25 eV (powder).", "Measured on TeO3 (R-3c): band gap 3.1 eV (reanalysis of a published diffuse reflectance spectrum)."], "structure": {"cell": {"a": 4.77, "c": 4.45}, "sites": [["Te", "2c", "1/3", "2/3", 0.25], ["O", "6g", 0.3395, 0, 0]], "relaxed_in": "r²SCAN", "starting_structure": "a calculated one from the Open Quantum Materials Database"}, "ground_state": {"method": "r²SCAN", "program": "dft", "energy_above_hull_meV_per_atom": 76, "band_gap_eV": 0.9, "band_gap_with_spin_orbit_eV": 0.9, "magnetic_order": "none"}, "notes_on_the_results": {"notes": ["The remaining notes are on the crystal's structure and ground state.", "The crystal lies 76 meV per atom above another structure of this formula, a measured one (COD 7035629) in space group R-3c."]}, "run_times": {"this_property": ["HSE06 single point with band energies, 2 runs (8 atoms): 10 s (4×4×4 k-mesh, bands at 1 k-point) and 29 s (6×6×6 k-mesh, bands at 2 k-points) on 16 vCPUs (AMD EPYC).", "HSE06+SOC single point with band energies (8 atoms, 4×4×4 k-mesh, bands at 1 k-point): 38 s on 16 vCPUs (AMD EPYC).", "Together these used 21 vCPU-minutes."]}}